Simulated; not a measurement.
{"material": "YIr on GaAs(110)", "family": "metallic compounds on III–V and II–VI semiconductors", "design": {"semiconductor": "GaAs", "face": "(110)", "contact": "YIr"}, "name": "YIr on GaAs(110)", "semiconductor": "GaAs", "semiconductor_face": "(110)", "contact": "YIr", "contact_structure": "relaxed from COD 1523282", "contact_space_group": "Pm-3m", "spin": "none, so any magnetic order is left out", "terminating_element": null, "segregated_element": null, "method": "Periodic cells of alternating semiconductor and contact, each with two interfaces and its own orientation of the contact, which takes the strain. The learned potential PET-MAD chose each cell's endings and arrangement. Our DFT code then relaxed all but the semiconductor's middle in r²SCAN (PAW, 480 eV). A barrier joins r²SCAN's Fermi level to the bulk's HSE06 band edges through the electrostatic potential in that middle, with spin–orbit coupling in the valence edge. It and the interface energy are means of the cell's two interfaces. The interface energy is against the bulk semiconductor and the strained contact, whose strain energy is the learned potential's, at the chemical potentials given, which are in the middle of any range that is left free, and against the pure element for any added atoms. That with no reservoir has each cell at the potentials that favour it least, of those that the two crystals allow. A relaxation has settled once its forces are under 0.12 eV/Å and the next step promises under 0.03 eV, or once they are under 0.35 eV/Å and two steps have gained under 0.03 eV.", "check_against_measurements": {"summary": "This method failed its comparison with measurements on such contacts. Against 47 published barriers of cleanly laid contacts on III–V crystals, nearly all pure metals and two on an antimony-covered face, it was 0.30 eV off (root mean square), and 0.19 eV too low on average. The difference between two contacts on one crystal was 0.22 eV off, which is worse than the 0.17 eV of predicting none, though the difference between two semiconductors under one metal did beat that. These compounds, the ordered alloys and interface energies are unchecked. So these values are this method's, and aren't known to be a real contact's.", "properties": {}}, "notes": ["arsenic's chemical potential is against its layers as r²SCAN relaxed them, which lie much further apart than in grey arsenic", "every interface is clean and at 0 K; the search lets the outer 3 to 4 Å of each crystal mix, which for a reactive metal can take up most or all of the contact, as that may be only 11 Å thick", "the search is short and can miss the lowest arrangement, and the barriers have no image lowering or band bending", "the k-mesh is shifted to leave out the zone's centre, so states at a band's very edge aren't sampled; a negative barrier means that the Fermi level lies in the band, and its size is rough", "VASP supplied the band edges' small steps from the k-mesh to the true extrema, and the spin–orbit shift"], "caution": "Some of these results are doubtful; see the notes after them.", "electron_barrier_eV": 0.48, "hole_barrier_eV": 0.74, "hse06_band_gap_eV": 1.23, "interface_energy_J_per_m2": -0.15, "interface_energy_with_no_reservoir_J_per_m2": 0.74, "values_are": "means over the cells", "cells_without_a_result": 0, "barrier_standard_error_eV": 0.08, "barrier_standard_error_is": "from the difference between a cell's two interfaces", "chemical_potentials_against_the_elements_eV": {"Ga": -0.45, "As": -0.45, "Y": -0.88, "Ir": -0.88}, "cells": [{"contact_face": "(110)", "contact_strains_percent": [-4.2, -4.2], "area_angstrom2": 45.5, "formula": "As29Ga25Ir13Y18", "electron_barrier_eV": 0.48, "hole_barrier_eV": 0.75, "interface_energy_J_per_m2": -0.48, "rough_electron_barriers_at_the_semiconductors_upper_and_lower_faces_from_the_field_in_its_middle_eV": [0.29, 0.67], "depth_of_the_deepest_atom_whose_bonding_differs_from_the_bulks_angstrom": 4.0, "k_mesh": [6, 4, 1], "largest_force_eV_per_angstrom": 0.108, "relaxation_settled": true, "thickest_mixed_layer_angstrom": 3.0, "contact_atoms": 31, "contact_atoms_over_3.6_angstrom_from_the_semiconductors": 13, "structure_from_the_learned_potential": {"lattice_angstrom": [[0.0, 5.671, 0.0], [-8.019, 0.0, 0.0], [-3.365, -1.002, 41.354]], "species": ["Y", "Ir", "Y", "Y", "Ir", "Ir", "As", "Ir", "Y", "Y", "As", "As", "Y", "Ga", "Ga", "As", "As", "Ga", "As", "As", "Ga", "Ga", "Ga", "Ga", "As", "As", "Ga", "As", "Ga", "As", "Ga", "As", "Ga", "As", "Ga", "As", "Ga", "As", "Ga", "As", "Ga", "As", "Ga", "As", "Ga", "As", "Ga", "As", "Ga", "As", "Ga", "As", "Ga", "As", "As", "Ga", "Ga", "As", "Ga", "Y", "As", "Y", "Ga", "As", "Y", "As", "As", "Y", "Y", "Y", "Ir", "Ir", "Ir", "Y", "Ir", "Y", "Ir", "Y", "Ir", "Y", "Ir", "Y", "Ir", "Y", "Ir"], "cartesian_positions_angstrom": [[-4.19, 1.476, -18.758], [-6.861, 2.378, -18.609], [-6.837, 5.208, -18.648], [-1.488, 3.477, -18.522], [-4.195, 4.243, -18.59], [-1.45, 0.691, -18.586], [-2.926, 5.484, -16.732], [-5.31, 5.937, -16.251], [-8.038, 1.516, -16.054], [-4.766, 3.105, -15.85], [-7.414, 4.353, -15.799], [-2.376, 1.929, -14.19], [-1.858, 4.754, -14.121], [-4.945, 0.789, -13.829], [-5.893, 2.681, -12.195], [-4.088, 4.455, -12.155], [-7.901, 4.253, -12.118], [-1.923, 2.828, -11.896], [-6.018, 1.463, -10.036], [-2.009, 1.352, -9.999], [-7.961, 5.615, -10.07], [-4.073, 5.683, -10.02], [-1.994, 2.834, -8.023], [-6.022, 2.842, -8.015], [-4.006, 4.246, -8.032], [-8.018, 4.261, -8.019], [-4.01, 0.0, -6.015], [-6.015, 1.418, -6.015], [0.0, 0.0, -6.015], [-2.005, 1.418, -6.015], [-2.005, 2.835, -4.01], [-4.01, 4.253, -4.01], [-6.015, 2.835, -4.01], [0.0, 4.253, -4.01], [0.0, 0.0, -2.005], [-2.005, 1.418, -2.005], [-4.01, 0.0, -2.005], [-6.015, 1.418, -2.005], [-6.015, 2.835, 0.0], [0.0, 4.253, 0.0], [-2.005, 2.835, 0.0], [-4.01, 4.253, 0.0], [-4.01, 0.0, 2.005], [-6.015, 1.418, 2.005], [0.0, 0.0, 2.005], [-2.005, 1.418, 2.005], [-2.005, 2.835, 4.01], [-4.01, 4.253, 4.01], [-6.015, 2.835, 4.01], [0.0, 4.253, 4.01], [0.0, 0.0, 6.015], [-2.005, 1.418, 6.015], [-4.01, 0.0, 6.015], [-6.015, 1.418, 6.015], [0.01, 4.415, 8.085], [-1.976, 2.882, 7.988], [-6.227, 2.749, 8.069], [-4.066, 4.305, 8.336], [-7.243, 0.7, 9.592], [-4.403, 1.58, 10.068], [-1.507, 1.624, 10.157], [-2.074, 4.439, 10.836], [-6.244, 4.227, 11.084], [-4.355, 5.574, 12.307], [-6.868, 1.434, 12.649], [-4.097, 3.059, 12.781], [-0.186, 4.4, 12.907], [-6.171, 4.301, 14.952], [-3.516, 0.463, 14.991], [-0.949, 2.574, 15.103], [-0.812, 5.458, 15.204], [-3.625, 3.258, 15.258], [-6.273, 1.482, 15.347], [-7.532, 0.528, 17.661], [-7.53, 3.379, 17.598], [-4.863, 2.388, 17.698], [-4.857, 5.222, 17.58], [-2.192, 4.331, 17.665], [-2.186, 1.478, 17.576], [-6.18, 4.309, 20.144], [-6.173, 1.498, 20.262], [-3.504, 0.527, 20.198], [-3.533, 3.351, 20.225], [-0.856, 2.395, 20.128], [-0.843, 5.217, 20.168]]}, "structure_relaxed_in_r2scan": {"lattice_angstrom": [[0.0, 5.671, 0.0], [-8.019, 0.0, 0.0], [-3.283, -0.958, 41.483]], "species": ["Y", "Ir", "Y", "Y", "Ir", "Ir", "As", "Ir", "Y", "Y", "As", "As", "Y", "Ga", "Ga", "As", "As", "Ga", "As", "As", "Ga", "Ga", "Ga", "Ga", "As", "As", "Ga", "As", "Ga", "As", "Ga", "As", "Ga", "As", "Ga", "As", "Ga", "As", "Ga", "As", "Ga", "As", "Ga", "As", "Ga", "As", "Ga", "As", "Ga", "As", "Ga", "As", "Ga", "As", "As", "Ga", "Ga", "As", "Ga", "Y", "As", "Y", "Ga", "As", "Y", "As", "As", "Y", "Y", "Y", "Ir", "Ir", "Ir", "Y", "Ir", "Y", "Ir", "Y", "Ir", "Y", "Ir", "Y", "Ir", "Y", "Ir"], "cartesian_positions_angstrom": [[-4.208, 1.414, -18.786], [-6.859, 2.383, -18.659], [-6.879, 5.21, -18.679], [-1.516, 3.533, -18.506], [-4.277, 4.153, -18.587], [-1.398, 0.82, -18.476], [-2.954, 5.459, -16.76], [-5.308, 5.82, -16.223], [-8.028, 1.532, -16.044], [-4.794, 3.047, -15.878], [-7.441, 4.374, -15.806], [-2.356, 1.925, -14.167], [-1.898, 4.762, -14.142], [-4.974, 0.761, -13.829], [-5.888, 2.676, -12.2], [-4.089, 4.455, -12.133], [-7.909, 4.253, -12.127], [-1.942, 2.853, -11.879], [-6.018, 1.467, -10.022], [-1.992, 1.358, -9.992], [-7.949, 5.61, -10.086], [-4.064, 5.692, -10.009], [-1.986, 2.838, -8.021], [-6.02, 2.848, -8.012], [-4.003, 4.244, -8.024], [-8.014, 4.269, -8.018], [-4.01, 0.0, -6.015], [-6.015, 1.418, -6.015], [0.0, 0.0, -6.015], [-2.005, 1.418, -6.015], [-2.005, 2.835, -4.01], [-4.01, 4.253, -4.01], [-6.015, 2.835, -4.01], [0.0, 4.253, -4.01], [0.0, 0.0, -2.005], [-2.005, 1.418, -2.005], [-4.01, 0.0, -2.005], [-6.015, 1.418, -2.005], [-6.015, 2.835, 0.0], [0.0, 4.253, 0.0], [-2.005, 2.835, 0.0], [-4.01, 4.253, 0.0], [-4.01, 0.0, 2.005], [-6.015, 1.418, 2.005], [0.0, 0.0, 2.005], [-2.005, 1.418, 2.005], [-2.005, 2.835, 4.01], [-4.01, 4.253, 4.01], [-6.015, 2.835, 4.01], [0.0, 4.253, 4.01], [0.0, 0.0, 6.015], [-2.005, 1.418, 6.015], [-4.01, 0.0, 6.015], [-6.015, 1.418, 6.015], [-0.023, 4.43, 8.111], [-1.973, 2.871, 7.999], [-6.251, 2.775, 8.075], [-4.082, 4.27, 8.256], [-7.275, 0.765, 9.587], [-4.416, 1.408, 9.897], [-1.552, 1.598, 10.149], [-2.085, 4.398, 10.946], [-6.184, 4.184, 11.084], [-4.299, 5.65, 12.305], [-6.814, 1.437, 12.686], [-4.045, 3.033, 12.856], [-0.106, 4.372, 12.906], [-6.136, 4.272, 15.01], [-3.481, 0.455, 15.042], [-0.902, 2.582, 15.157], [-0.772, 5.482, 15.176], [-3.586, 3.241, 15.294], [-6.237, 1.46, 15.364], [-7.492, 0.511, 17.707], [-7.483, 3.363, 17.662], [-4.822, 2.383, 17.768], [-4.815, 5.217, 17.649], [-2.143, 4.338, 17.733], [-2.15, 1.483, 17.623], [-6.152, 4.298, 20.254], [-6.15, 1.487, 20.327], [-3.494, 0.533, 20.313], [-3.502, 3.363, 20.286], [-0.831, 2.383, 20.219], [-0.814, 5.212, 20.251]]}}, {"contact_face": "(100)", "contact_strains_percent": [1.7, -4.2], "area_angstrom2": 68.2, "formula": "As43Ga39Ir24Y32", "electron_barrier_eV": 0.37, "hole_barrier_eV": 0.86, "interface_energy_J_per_m2": -0.11, "rough_electron_barriers_at_the_semiconductors_upper_and_lower_faces_from_the_field_in_its_middle_eV": [0.6, 0.14], "k_mesh": [4, 4, 1], "largest_force_eV_per_angstrom": 0.062, "relaxation_settled": true, "thickest_mixed_layer_angstrom": 2.1, "contact_atoms": 56, "contact_atoms_over_3.6_angstrom_from_the_semiconductors": 40, "structure_from_the_learned_potential": {"lattice_angstrom": [[4.01, 5.671, 0.0], [-8.019, 5.671, 0.0], [-3.785, 0.41, 44.856]], "species": ["Ir", "Ir", "Ir", "Ir", "Ir", "Ir", "Y", "Y", "Y", "Y", "Y", "Y", "As", "As", "As", "Y", "Y", "As", "As", "As", "Ga", "Ga", "Ga", "Ga", "Ga", "As", "Ga", "As", "As", "Ga", "As", "Ga", "As", "Ga", "As", "Ga", "As", "Ga", "As", "Ga", "As", "Ga", "As", "Ga", "As", "Ga", "As", "Ga", "As", "Ga", "As", "Ga", "As", "Ga", "As", "Ga", "As", "Ga", "As", "Ga", "As", "Ga", "As", "Ga", "As", "Ga", "As", "Ga", "As", "Ga", "As", "As", "As", "As", "Ga", "Ga", "Ga", "Ga", "Ga", "Ga", "As", "As", "As", "As", "Ga", "As", "As", "Ga", "Ga", "Ga", "As", "Ga", "Ga", "As", "As", "As", "Y", "Y", "Y", "Y", "Y", "Y", "Ir", "Ir", "Ir", "Ir", "Ir", "Ir", "Y", "Y", "Y", "Y", "Y", "Y", "Ir", "Ir", "Ir", "Ir", "Ir", "Ir", "Y", "Y", "Y", "Y", "Y", "Y", "Ir", "Ir", "Ir", "Ir", "Ir", "Ir", "Y", "Y", "Y", "Y", "Y", "Y"], "cartesian_positions_angstrom": [[-3.498, 5.482, -16.151], [-4.209, 10.258, -16.148], [-0.896, 3.653, -16.077], [-6.217, 7.438, -16.058], [1.166, 6.504, -15.987], [-1.521, 8.292, -16.004], [-5.883, 5.024, -14.59], [1.523, 4.195, -14.467], [-3.899, 7.788, -14.431], [-3.211, 3.161, -14.383], [-0.467, 1.394, -14.384], [-1.249, 5.905, -14.336], [-4.076, 10.261, -12.809], [-3.884, 5.334, -12.518], [-0.236, 4.203, -12.199], [-2.04, 10.029, -10.929], [2.14, 4.2, -10.761], [1.846, 7.272, -10.328], [-1.932, 7.337, -10.115], [-5.893, 7.205, -9.999], [-0.168, 5.732, -10.116], [-3.768, 5.859, -10.042], [-0.04, 0.504, -9.907], [-2.018, 2.725, -8.114], [-1.952, 8.512, -7.964], [-3.999, 9.963, -8.092], [-6.038, 8.512, -7.917], [-3.957, 4.29, -8.086], [-0.044, 4.255, -8.075], [-4.01, 5.671, -6.015], [-2.005, 7.088, -6.015], [0.0, 0.0, -6.015], [-6.015, 7.088, -6.015], [0.0, 5.671, -6.015], [-2.005, 1.418, -6.015], [-2.005, 8.506, -4.01], [-4.01, 4.253, -4.01], [2.005, 2.835, -4.01], [-4.01, 9.924, -4.01], [-2.005, 2.835, -4.01], [0.0, 4.253, -4.01], [-4.01, 5.671, -2.005], [-2.005, 7.088, -2.005], [0.0, 0.0, -2.005], [-6.015, 7.088, -2.005], [0.0, 5.671, -2.005], [-2.005, 1.418, -2.005], [-2.005, 8.506, 0.0], [-4.01, 4.253, 0.0], [2.005, 2.835, 0.0], [-4.01, 9.924, 0.0], [-2.005, 2.835, 0.0], [0.0, 4.253, 0.0], [-4.01, 5.671, 2.005], [-2.005, 7.088, 2.005], [0.0, 0.0, 2.005], [-6.015, 7.088, 2.005], [0.0, 5.671, 2.005], [-2.005, 1.418, 2.005], [-2.005, 8.506, 4.01], [-4.01, 4.253, 4.01], [2.005, 2.835, 4.01], [-4.01, 9.924, 4.01], [-2.005, 2.835, 4.01], [0.0, 4.253, 4.01], [-4.01, 5.671, 6.015], [-2.005, 7.088, 6.015], [0.0, 0.0, 6.015], [-6.015, 7.088, 6.015], [0.0, 5.671, 6.015], [-2.005, 1.418, 6.015], [-4.016, 4.223, 7.986], [-4.011, 9.931, 8.026], [0.0, 4.253, 8.027], [-6.012, 8.508, 8.017], [-2.023, 8.497, 8.023], [-1.998, 2.822, 8.039], [-4.031, 5.647, 9.95], [-0.015, 5.686, 10.02], [-3.985, 11.347, 10.036], [-6.004, 7.109, 10.031], [-2.034, 7.066, 10.034], [2.013, 7.078, 10.073], [-4.048, 4.162, 11.916], [-5.996, 8.598, 12.0], [-0.008, 4.295, 12.044], [-3.974, 9.973, 12.07], [-2.058, 8.433, 12.072], [-1.984, 2.8, 12.112], [-4.105, 5.783, 13.69], [-6.057, 7.295, 14.048], [0.025, 5.452, 14.203], [-3.907, 11.205, 14.227], [-2.109, 7.073, 14.196], [2.054, 7.234, 14.271], [-4.583, 4.07, 15.404], [0.28, 2.524, 16.463], [-3.042, 9.195, 16.51], [-2.129, 4.612, 16.526], [-0.187, 7.326, 16.588], [2.3, 5.375, 16.6], [-5.018, 6.498, 16.667], [-7.349, 5.948, 18.205], [-4.629, 4.064, 18.211], [-1.936, 2.167, 18.256], [-2.619, 6.87, 18.263], [-5.364, 8.788, 18.278], [0.045, 4.943, 18.304], [2.366, 5.456, 20.061], [-2.964, 9.247, 20.007], [-0.291, 7.362, 20.037], [0.357, 2.604, 20.037], [-4.982, 6.398, 20.054], [-2.303, 4.524, 20.027], [-1.974, 2.154, 21.783], [-7.315, 5.92, 21.777], [-4.646, 4.044, 21.756], [0.031, 4.988, 21.776], [-5.309, 8.763, 21.768], [-2.636, 6.885, 21.766], [2.372, 5.456, 23.503], [-2.968, 9.239, 23.5], [-0.299, 7.354, 23.507], [0.369, 2.621, 23.504], [-4.976, 6.397, 23.511], [-2.307, 4.517, 23.5], [-1.97, 2.157, 25.258], [-7.31, 5.926, 25.25], [-4.644, 4.045, 25.262], [0.03, 4.988, 25.229], [-5.311, 8.757, 25.244], [-2.635, 6.876, 25.246], [2.368, 5.447, 26.93], [-2.978, 9.224, 26.975], [-0.3, 7.356, 26.978], [0.372, 2.622, 26.963], [-4.966, 6.401, 26.991], [-2.299, 4.531, 26.965]]}, "structure_relaxed_in_r2scan": {"lattice_angstrom": [[4.01, 5.671, 0.0], [-8.019, 5.671, 0.0], [-3.742, 0.455, 44.926]], "species": ["Ir", "Ir", "Ir", "Ir", "Ir", "Ir", "Y", "Y", "Y", "Y", "Y", "Y", "As", "As", "As", "Y", "Y", "As", "As", "As", "Ga", "Ga", "Ga", "Ga", "Ga", "As", "Ga", "As", "As", "Ga", "As", "Ga", "As", "Ga", "As", "Ga", "As", "Ga", "As", "Ga", "As", "Ga", "As", "Ga", "As", "Ga", "As", "Ga", "As", "Ga", "As", "Ga", "As", "Ga", "As", "Ga", "As", "Ga", "As", "Ga", "As", "Ga", "As", "Ga", "As", "Ga", "As", "Ga", "As", "Ga", "As", "As", "As", "As", "Ga", "Ga", "Ga", "Ga", "Ga", "Ga", "As", "As", "As", "As", "Ga", "As", "As", "Ga", "Ga", "Ga", "As", "Ga", "Ga", "As", "As", "As", "Y", "Y", "Y", "Y", "Y", "Y", "Ir", "Ir", "Ir", "Ir", "Ir", "Ir", "Y", "Y", "Y", "Y", "Y", "Y", "Ir", "Ir", "Ir", "Ir", "Ir", "Ir", "Y", "Y", "Y", "Y", "Y", "Y", "Ir", "Ir", "Ir", "Ir", "Ir", "Ir", "Y", "Y", "Y", "Y", "Y", "Y"], "cartesian_positions_angstrom": [[-3.552, 5.451, -16.196], [-4.24, 10.236, -16.203], [-0.927, 3.602, -16.11], [-6.251, 7.418, -16.122], [1.139, 6.49, -16.054], [-1.563, 8.249, -16.079], [-5.922, 4.979, -14.638], [1.507, 4.214, -14.483], [-3.941, 7.75, -14.467], [-3.274, 3.117, -14.426], [-0.474, 1.366, -14.428], [-1.318, 5.828, -14.358], [-4.096, 10.187, -12.868], [-3.883, 5.359, -12.585], [-0.2, 4.295, -12.196], [-2.086, 10.046, -10.957], [2.184, 4.229, -10.744], [1.852, 7.338, -10.31], [-1.942, 7.34, -10.109], [-5.856, 7.243, -10.009], [-0.145, 5.776, -10.102], [-3.78, 5.85, -10.078], [-0.018, 0.544, -10.016], [-2.016, 2.76, -8.106], [-1.978, 8.528, -7.966], [-3.992, 9.993, -8.062], [-5.993, 8.523, -7.918], [-3.962, 4.303, -8.076], [-0.02, 4.27, -8.07], [-4.01, 5.671, -6.015], [-2.005, 7.088, -6.015], [0.0, 0.0, -6.015], [-6.015, 7.088, -6.015], [0.0, 5.671, -6.015], [-2.005, 1.418, -6.015], [-2.005, 8.506, -4.01], [-4.01, 4.253, -4.01], [2.005, 2.835, -4.01], [-4.01, 9.924, -4.01], [-2.005, 2.835, -4.01], [0.0, 4.253, -4.01], [-4.01, 5.671, -2.005], [-2.005, 7.088, -2.005], [0.0, 0.0, -2.005], [-6.015, 7.088, -2.005], [0.0, 5.671, -2.005], [-2.005, 1.418, -2.005], [-2.005, 8.506, 0.0], [-4.01, 4.253, 0.0], [2.005, 2.835, 0.0], [-4.01, 9.924, 0.0], [-2.005, 2.835, 0.0], [0.0, 4.253, 0.0], [-4.01, 5.671, 2.005], [-2.005, 7.088, 2.005], [0.0, 0.0, 2.005], [-6.015, 7.088, 2.005], [0.0, 5.671, 2.005], [-2.005, 1.418, 2.005], [-2.005, 8.506, 4.01], [-4.01, 4.253, 4.01], [2.005, 2.835, 4.01], [-4.01, 9.924, 4.01], [-2.005, 2.835, 4.01], [0.0, 4.253, 4.01], [-4.01, 5.671, 6.015], [-2.005, 7.088, 6.015], [0.0, 0.0, 6.015], [-6.015, 7.088, 6.015], [0.0, 5.671, 6.015], [-2.005, 1.418, 6.015], [-4.02, 4.222, 7.98], [-4.02, 9.925, 8.006], [-0.003, 4.252, 8.016], [-6.019, 8.501, 8.02], [-2.03, 8.495, 8.028], [-2.003, 2.819, 8.044], [-4.039, 5.64, 9.954], [-0.023, 5.684, 10.009], [-4.012, 11.332, 10.013], [-6.026, 7.085, 10.014], [-2.042, 7.063, 10.024], [1.997, 7.08, 10.065], [-4.056, 4.169, 11.92], [-6.034, 8.56, 11.985], [-0.03, 4.278, 12.003], [-4.014, 9.927, 11.999], [-2.07, 8.427, 12.076], [-1.998, 2.794, 12.122], [-4.14, 5.812, 13.679], [-6.154, 7.218, 14.019], [0.012, 5.362, 14.21], [-3.962, 11.108, 14.178], [-2.126, 7.084, 14.197], [2.042, 7.195, 14.265], [-4.553, 4.08, 15.389], [0.296, 2.562, 16.47], [-3.02, 9.216, 16.518], [-2.112, 4.652, 16.532], [-0.164, 7.351, 16.583], [2.344, 5.399, 16.601], [-5.002, 6.523, 16.648], [-7.322, 5.976, 18.224], [-4.586, 4.093, 18.214], [-1.917, 2.205, 18.256], [-2.602, 6.885, 18.263], [-5.339, 8.806, 18.268], [0.074, 4.975, 18.308], [2.388, 5.479, 20.07], [-2.947, 9.263, 20.025], [-0.271, 7.384, 20.05], [0.376, 2.631, 20.055], [-4.963, 6.424, 20.066], [-2.28, 4.548, 20.045], [-1.96, 2.171, 21.783], [-7.303, 5.939, 21.773], [-4.629, 4.061, 21.766], [0.052, 5.007, 21.776], [-5.297, 8.784, 21.768], [-2.619, 6.904, 21.767], [2.384, 5.472, 23.508], [-2.959, 9.255, 23.511], [-0.288, 7.37, 23.517], [0.381, 2.638, 23.512], [-4.966, 6.416, 23.519], [-2.291, 4.537, 23.51], [-1.963, 2.178, 25.275], [-7.299, 5.938, 25.268], [-4.631, 4.064, 25.28], [0.039, 5.003, 25.25], [-5.299, 8.766, 25.265], [-2.63, 6.892, 25.272], [2.374, 5.457, 26.928], [-2.972, 9.239, 26.984], [-0.291, 7.372, 26.985], [0.381, 2.637, 26.965], [-4.965, 6.406, 27.003], [-2.287, 4.557, 26.978]]}}, {"contact_face": "(110)", "contact_strains_percent": [1.7, 1.7], "area_angstrom2": 68.2, "formula": "As39Ga39Ir20Y26", "electron_barrier_eV": 0.55, "hole_barrier_eV": 0.68, "interface_energy_J_per_m2": 0.02, "k_mesh": [4, 4, 1], "largest_force_eV_per_angstrom": 0.096, "relaxation_settled": true, "thickest_mixed_layer_angstrom": 3.2, "contact_atoms": 46, "contact_atoms_over_3.6_angstrom_from_the_semiconductors": 22, "structure_from_the_learned_potential": {"lattice_angstrom": [[4.01, 5.671, 0.0], [-8.019, 5.671, 0.0], [2.049, 0.471, 40.706]], "species": ["Y", "Y", "Ir", "Ir", "Y", "Ir", "Y", "Ir", "Ga", "As", "Ir", "Ir", "Ga", "Y", "Y", "Y", "Y", "Ga", "As", "As", "Y", "As", "As", "Ga", "As", "Ga", "Ga", "Ga", "Ga", "Ga", "As", "As", "As", "Ga", "As", "Ga", "As", "Ga", "As", "Ga", "As", "Ga", "As", "Ga", "As", "Ga", "As", "Ga", "As", "Ga", "As", "Ga", "As", "Ga", "As", "Ga", "As", "Ga", "As", "Ga", "As", "Ga", "As", "Ga", "As", "Ga", "As", "Ga", "As", "Ga", "As", "Ga", "As", "Ga", "As", "As", "As", "As", "Ga", "Ga", "Ga", "Ga", "Ga", "As", "Ga", "As", "As", "Y", "As", "Ga", "Ga", "As", "As", "Ga", "Y", "Y", "Ir", "Y", "Ir", "Y", "Ir", "Ir", "Y", "Ir", "Y", "Y", "Ir", "Y", "Y", "Ir", "Y", "Ir", "Y", "Ir", "Y", "Ir", "Y", "Ir", "Y", "Ir", "Y", "Ir", "Y", "Ir"], "cartesian_positions_angstrom": [[2.228, 3.538, -16.814], [-3.824, 3.511, -16.856], [-2.728, 9.355, -16.801], [1.153, 6.261, -16.753], [-1.806, 6.299, -16.741], [-4.81, 6.311, -16.742], [0.162, 0.765, -16.595], [-0.832, 3.626, -16.071], [-3.621, 7.938, -15.035], [1.782, 7.568, -14.71], [-6.055, 7.656, -14.465], [-0.825, 7.813, -14.433], [-2.483, 4.532, -14.328], [-5.709, 4.863, -14.238], [0.604, 4.982, -14.132], [-0.19, 1.584, -12.64], [-2.668, 6.798, -12.532], [-5.566, 8.573, -12.288], [-3.68, 10.03, -12.079], [-1.014, 4.284, -11.933], [-3.645, 2.969, -11.844], [1.958, 6.898, -10.147], [-6.003, 7.242, -10.115], [-4.063, 5.595, -10.246], [-1.862, 7.288, -9.967], [-3.909, 11.283, -9.961], [-0.142, 5.561, -9.947], [-2.05, 2.728, -8.092], [-6.019, 8.52, -8.019], [-1.949, 8.571, -7.944], [-3.972, 4.307, -8.085], [-3.989, 9.915, -7.979], [-0.053, 4.158, -7.98], [-4.01, 5.671, -6.015], [-2.005, 7.088, -6.015], [0.0, 0.0, -6.015], [-6.015, 7.088, -6.015], [0.0, 5.671, -6.015], [-2.005, 1.418, -6.015], [-2.005, 8.506, -4.01], [-4.01, 4.253, -4.01], [2.005, 2.835, -4.01], [-4.01, 9.924, -4.01], [-2.005, 2.835, -4.01], [0.0, 4.253, -4.01], [-4.01, 5.671, -2.005], [-2.005, 7.088, -2.005], [0.0, 0.0, -2.005], [-6.015, 7.088, -2.005], [0.0, 5.671, -2.005], [-2.005, 1.418, -2.005], [-2.005, 8.506, 0.0], [-4.01, 4.253, 0.0], [2.005, 2.835, 0.0], [-4.01, 9.924, 0.0], [-2.005, 2.835, 0.0], [0.0, 4.253, 0.0], [-4.01, 5.671, 2.005], [-2.005, 7.088, 2.005], [0.0, 0.0, 2.005], [-6.015, 7.088, 2.005], [0.0, 5.671, 2.005], [-2.005, 1.418, 2.005], [-2.005, 8.506, 4.01], [-4.01, 4.253, 4.01], [2.005, 2.835, 4.01], [-4.01, 9.924, 4.01], [-2.005, 2.835, 4.01], [0.0, 4.253, 4.01], [-4.01, 5.671, 6.015], [-2.005, 7.088, 6.015], [0.0, 0.0, 6.015], [-6.015, 7.088, 6.015], [0.0, 5.671, 6.015], [-2.005, 1.418, 6.015], [-4.041, 4.24, 7.993], [0.01, 4.248, 8.025], [-3.99, 9.906, 8.1], [-2.022, 2.896, 7.96], [-1.994, 8.445, 8.03], [-6.011, 8.485, 8.034], [-4.04, 11.525, 9.998], [-0.0, 5.658, 10.031], [1.949, 7.159, 9.944], [-4.03, 5.511, 10.056], [-1.975, 7.079, 10.049], [-5.988, 7.14, 10.098], [-3.928, 8.369, 11.484], [-0.214, 4.518, 12.178], [-1.82, 2.459, 12.162], [-4.115, 4.296, 12.247], [-4.186, 11.031, 12.488], [-3.318, 6.615, 13.754], [1.694, 4.313, 13.704], [-0.154, 7.06, 14.176], [-6.194, 6.769, 14.229], [2.777, 6.784, 14.284], [-1.908, 4.073, 14.484], [-4.866, 4.17, 14.59], [-3.677, 9.354, 14.728], [-2.858, 2.532, 16.692], [-6.843, 5.487, 16.779], [2.082, 5.389, 16.713], [-0.829, 5.473, 16.753], [-3.834, 5.609, 16.782], [0.094, 2.559, 16.779], [-4.965, 8.274, 16.954], [-1.722, 8.3, 16.951], [0.221, 6.816, 19.19], [-4.807, 4.041, 19.177], [-3.851, 9.71, 19.208], [-0.833, 1.162, 19.158], [-1.84, 4.014, 19.144], [-2.817, 6.876, 19.214], [-5.866, 6.86, 19.216], [1.129, 3.999, 19.202], [2.15, 5.35, 21.583], [-2.79, 2.556, 21.545], [-1.765, 8.276, 21.566], [-6.821, 5.462, 21.626], [0.175, 2.545, 21.572], [-0.834, 5.432, 21.539], [-3.812, 5.485, 21.531], [-4.835, 8.248, 21.625]]}, "structure_relaxed_in_r2scan": {"lattice_angstrom": [[4.01, 5.671, 0.0], [-8.019, 5.671, 0.0], [2.086, 0.472, 40.727]], "species": ["Y", "Y", "Ir", "Ir", "Y", "Ir", "Y", "Ir", "Ga", "As", "Ir", "Ir", "Ga", "Y", "Y", "Y", "Y", "Ga", "As", "As", "Y", "As", "As", "Ga", "As", "Ga", "Ga", "Ga", "Ga", "Ga", "As", "As", "As", "Ga", "As", "Ga", "As", "Ga", "As", "Ga", "As", "Ga", "As", "Ga", "As", "Ga", "As", "Ga", "As", "Ga", "As", "Ga", "As", "Ga", "As", "Ga", "As", "Ga", "As", "Ga", "As", "Ga", "As", "Ga", "As", "Ga", "As", "Ga", "As", "Ga", "As", "Ga", "As", "Ga", "As", "As", "As", "As", "Ga", "Ga", "Ga", "Ga", "Ga", "As", "Ga", "As", "As", "Y", "As", "Ga", "Ga", "As", "As", "Ga", "Y", "Y", "Ir", "Y", "Ir", "Y", "Ir", "Ir", "Y", "Ir", "Y", "Y", "Ir", "Y", "Y", "Ir", "Y", "Ir", "Y", "Ir", "Y", "Ir", "Y", "Ir", "Y", "Ir", "Y", "Ir", "Y", "Ir"], "cartesian_positions_angstrom": [[2.231, 3.489, -16.826], [-3.744, 3.484, -16.863], [-2.676, 9.263, -16.837], [1.228, 6.219, -16.754], [-1.739, 6.226, -16.746], [-4.754, 6.271, -16.794], [0.174, 0.728, -16.672], [-0.686, 3.517, -15.768], [-3.582, 7.863, -15.038], [1.698, 7.547, -14.674], [-6.055, 7.665, -14.494], [-0.87, 7.826, -14.453], [-2.457, 4.511, -14.308], [-5.71, 4.857, -14.306], [0.727, 4.946, -13.995], [-0.226, 1.652, -12.71], [-2.66, 6.766, -12.534], [-5.51, 8.479, -12.289], [-3.784, 10.136, -12.166], [-1.035, 4.294, -11.883], [-3.664, 2.949, -11.839], [1.955, 6.909, -10.144], [-5.996, 7.227, -10.105], [-4.066, 5.574, -10.223], [-1.897, 7.279, -9.945], [-3.922, 11.289, -10.005], [-0.152, 5.579, -9.919], [-2.061, 2.739, -8.099], [-6.019, 8.522, -8.028], [-1.963, 8.582, -7.938], [-3.981, 4.313, -8.054], [-3.996, 9.932, -7.994], [-0.052, 4.164, -7.963], [-4.01, 5.671, -6.015], [-2.005, 7.088, -6.015], [0.0, 0.0, -6.015], [-6.015, 7.088, -6.015], [0.0, 5.671, -6.015], [-2.005, 1.418, -6.015], [-2.005, 8.506, -4.01], [-4.01, 4.253, -4.01], [2.005, 2.835, -4.01], [-4.01, 9.924, -4.01], [-2.005, 2.835, -4.01], [0.0, 4.253, -4.01], [-4.01, 5.671, -2.005], [-2.005, 7.088, -2.005], [0.0, 0.0, -2.005], [-6.015, 7.088, -2.005], [0.0, 5.671, -2.005], [-2.005, 1.418, -2.005], [-2.005, 8.506, 0.0], [-4.01, 4.253, 0.0], [2.005, 2.835, 0.0], [-4.01, 9.924, 0.0], [-2.005, 2.835, 0.0], [0.0, 4.253, 0.0], [-4.01, 5.671, 2.005], [-2.005, 7.088, 2.005], [0.0, 0.0, 2.005], [-6.015, 7.088, 2.005], [0.0, 5.671, 2.005], [-2.005, 1.418, 2.005], [-2.005, 8.506, 4.01], [-4.01, 4.253, 4.01], [2.005, 2.835, 4.01], [-4.01, 9.924, 4.01], [-2.005, 2.835, 4.01], [0.0, 4.253, 4.01], [-4.01, 5.671, 6.015], [-2.005, 7.088, 6.015], [0.0, 0.0, 6.015], [-6.015, 7.088, 6.015], [0.0, 5.671, 6.015], [-2.005, 1.418, 6.015], [-4.052, 4.244, 7.982], [0.013, 4.259, 8.019], [-4.008, 9.917, 8.095], [-2.024, 2.913, 7.946], [-2.014, 8.446, 8.042], [-6.013, 8.474, 8.046], [-4.081, 11.528, 10.014], [-0.026, 5.681, 10.021], [1.933, 7.178, 9.916], [-4.039, 5.508, 10.069], [-2.008, 7.095, 10.064], [-6.018, 7.113, 10.082], [-4.0, 8.434, 11.424], [-0.222, 4.514, 12.142], [-1.865, 2.506, 12.125], [-4.149, 4.305, 12.281], [-4.208, 11.085, 12.506], [-3.299, 6.601, 13.677], [1.692, 4.204, 13.631], [-0.16, 7.043, 14.144], [-6.184, 6.745, 14.192], [2.713, 6.832, 14.248], [-1.901, 4.105, 14.487], [-4.883, 4.153, 14.628], [-3.676, 9.334, 14.684], [-2.858, 2.566, 16.713], [-6.835, 5.458, 16.824], [2.102, 5.391, 16.681], [-0.816, 5.454, 16.767], [-3.827, 5.598, 16.781], [0.12, 2.542, 16.751], [-4.915, 8.266, 16.959], [-1.722, 8.272, 16.941], [0.26, 6.8, 19.182], [-4.775, 4.026, 19.185], [-3.827, 9.687, 19.211], [-0.816, 1.138, 19.166], [-1.806, 3.989, 19.139], [-2.778, 6.847, 19.212], [-5.844, 6.838, 19.21], [1.159, 3.985, 19.173], [2.196, 5.309, 21.597], [-2.747, 2.545, 21.563], [-1.714, 8.245, 21.56], [-6.787, 5.424, 21.609], [0.213, 2.519, 21.564], [-0.775, 5.405, 21.54], [-3.759, 5.445, 21.531], [-4.783, 8.208, 21.598]]}}, {"contact_face": "(100)", "contact_strains_percent": [4.0, -6.3], "area_angstrom2": 91.0, "formula": "As56Ga52Ir32Y41", "electron_barrier_eV": 0.53, "hole_barrier_eV": 0.69, "interface_energy_J_per_m2": -0.04, "rough_electron_barriers_at_the_semiconductors_upper_and_lower_faces_from_the_field_in_its_middle_eV": [0.45, 0.61], "depth_of_the_deepest_atom_whose_bonding_differs_from_the_bulks_angstrom": 4.1, "k_mesh": [4, 2, 1], "largest_force_eV_per_angstrom": 0.086, "relaxation_settled": true, "thickest_mixed_layer_angstrom": 1.6, "contact_atoms": 73, "contact_atoms_over_3.6_angstrom_from_the_semiconductors": 53, "structure_from_the_learned_potential": {"lattice_angstrom": [[4.01, 5.671, 0.0], [-12.029, 5.671, 0.0], [-7.318, 0.246, 43.838]], "species": ["Ir", "Ir", "Ir", "Ir", "Ir", "Ir", "Ir", "Ir", "Y", "Y", "Y", "Y", "Y", "Y", "Y", "Y", "As", "As", "As", "Ga", "Ga", "As", "Ga", "As", "Ga", "Ga", "Ga", "Ga", "As", "As", "As", "Ga", "As", "As", "As", "As", "As", "Ga", "Ga", "Ga", "Ga", "Ga", "Ga", "Ga", "Ga", "As", "As", "As", "As", "Ga", "As", "Ga", "As", "Ga", "As", "Ga", "As", "Ga", "As", "Ga", "As", "Ga", "As", "Ga", "As", "Ga", "As", "Ga", "As", "Ga", "As", "Ga", "As", "Ga", "As", "Ga", "As", "Ga", "As", "Ga", "As", "Ga", "As", "Ga", "As", "Ga", "As", "Ga", "As", "Ga", "As", "Ga", "As", "Ga", "As", "Ga", "As", "Ga", "As", "Ga", "As", "Ga", "As", "Ga", "As", "As", "As", "As", "As", "Ga", "Ga", "Ga", "Ga", "Ga", "Ga", "Ga", "As", "Y", "As", "As", "Ga", "As", "As", "As", "As", "Y", "Y", "Y", "Y", "Y", "Y", "Y", "Y", "Ir", "Ir", "Ir", "Ir", "Ir", "Ir", "Ir", "Ir", "Y", "Y", "Y", "Y", "Y", "Y", "Y", "Y", "Ir", "Ir", "Ir", "Ir", "Ir", "Ir", "Ir", "Ir", "Y", "Y", "Y", "Y", "Y", "Y", "Y", "Y", "Ir", "Ir", "Ir", "Ir", "Ir", "Ir", "Ir", "Ir", "Y", "Y", "Y", "Y", "Y", "Y", "Y", "Y"], "cartesian_positions_angstrom": [[-4.134, 4.674, -18.271], [-2.149, 7.545, -18.252], [-6.701, 6.806, -18.211], [0.206, 5.406, -18.224], [-9.353, 8.935, -18.193], [-1.734, 2.56, -18.192], [-11.318, 6.12, -18.187], [-4.711, 9.684, -18.164], [-9.059, 6.485, -16.63], [2.412, 5.657, -16.594], [-4.312, 7.236, -16.552], [-6.21, 4.492, -16.492], [-3.976, 2.203, -16.488], [-1.968, 5.01, -16.52], [-7.129, 9.2, -16.451], [0.422, 2.812, -16.393], [-4.65, 9.699, -15.377], [-1.992, 7.147, -14.283], [-1.914, 1.698, -14.251], [0.148, 5.507, -14.26], [-7.887, 11.259, -14.21], [-6.149, 7.05, -14.148], [-4.072, 5.418, -14.172], [-10.032, 7.308, -14.009], [-8.131, 5.747, -13.667], [-1.99, 8.416, -12.115], [-1.951, 2.868, -12.08], [-6.085, 8.43, -12.044], [0.031, 4.355, -12.063], [-4.014, 4.228, -12.048], [-7.973, 10.004, -12.052], [-9.992, 8.63, -11.976], [-8.056, 4.125, -11.901], [-1.976, 1.44, -10.065], [-2.016, 7.067, -10.058], [-6.038, 7.043, -10.025], [-9.998, 7.119, -10.023], [0.017, 5.703, -10.025], [-4.024, 5.645, -10.025], [-7.983, 11.367, -10.023], [-8.039, 5.637, -9.948], [-2.006, 8.491, -8.035], [-1.989, 2.835, -8.033], [-6.031, 8.489, -8.023], [-10.015, 8.514, -8.011], [0.011, 4.264, -8.03], [-8.013, 9.933, -8.025], [-4.008, 4.236, -8.023], [-8.03, 4.219, -7.98], [-8.019, 5.671, -6.015], [-6.015, 7.088, -6.015], [-4.01, 5.671, -6.015], [-2.005, 7.088, -6.015], [0.0, 0.0, -6.015], [-10.024, 7.088, -6.015], [0.0, 5.671, -6.015], [-2.005, 1.418, -6.015], [-6.015, 8.506, -4.01], [-8.019, 4.253, -4.01], [-6.015, 2.835, -4.01], [-4.01, 4.253, -4.01], [2.005, 2.835, -4.01], [-8.019, 9.924, -4.01], [-2.005, 2.835, -4.01], [0.0, 4.253, -4.01], [-8.019, 5.671, -2.005], [-6.015, 7.088, -2.005], [-4.01, 5.671, -2.005], [-2.005, 7.088, -2.005], [-12.029, 5.671, -2.005], [-10.024, 7.088, -2.005], [0.0, 5.671, -2.005], [-2.005, 1.418, -2.005], [-6.015, 8.506, 0.0], [-8.019, 4.253, 0.0], [-6.015, 2.835, 0.0], [-4.01, 4.253, 0.0], [2.005, 2.835, 0.0], [-8.019, 9.924, 0.0], [-2.005, 2.835, 0.0], [0.0, 4.253, 0.0], [-8.019, 5.671, 2.005], [-6.015, 7.088, 2.005], [-4.01, 5.671, 2.005], [-2.005, 7.088, 2.005], [0.0, 0.0, 2.005], [-10.024, 7.088, 2.005], [0.0, 5.671, 2.005], [-2.005, 1.418, 2.005], [-6.015, 8.506, 4.01], [-8.019, 4.253, 4.01], [-6.015, 2.835, 4.01], [-4.01, 4.253, 4.01], [-10.024, 8.506, 4.01], [-8.019, 9.924, 4.01], [-2.005, 2.835, 4.01], [0.0, 4.253, 4.01], [-8.019, 5.671, 6.015], [-6.015, 7.088, 6.015], [-4.01, 5.671, 6.015], [-2.005, 7.088, 6.015], [0.0, 0.0, 6.015], [-10.024, 7.088, 6.015], [0.0, 5.671, 6.015], [-2.005, 1.418, 6.015], [-4.063, 4.256, 7.981], [-7.922, 9.946, 8.011], [-0.008, 4.238, 8.001], [-8.029, 4.318, 8.104], [-9.915, 8.448, 7.917], [-2.075, 2.833, 8.046], [-2.083, 8.524, 8.046], [-5.92, 8.429, 8.18], [-11.871, 6.1, 9.77], [-0.266, 5.928, 9.83], [-4.07, 5.712, 9.923], [-2.061, 1.578, 10.147], [2.084, 4.245, 10.342], [-9.766, 7.145, 10.092], [-2.202, 7.302, 10.21], [-7.897, 5.361, 10.41], [-6.056, 7.145, 10.341], [-4.109, 4.105, 11.81], [-7.849, 10.616, 11.999], [-0.094, 4.501, 11.92], [-2.712, 9.277, 12.942], [0.04, 1.893, 13.294], [-0.015, 7.251, 12.95], [-4.744, 6.459, 13.114], [-7.416, 8.183, 13.289], [-9.369, 5.398, 13.302], [-2.117, 4.485, 13.819], [1.995, 4.725, 13.88], [-2.516, 7.084, 14.652], [-5.069, 8.721, 14.859], [-6.955, 5.765, 14.868], [-9.611, 7.726, 15.014], [-2.085, 1.641, 15.031], [-4.55, 3.685, 14.984], [-7.554, 10.681, 15.128], [-0.009, 3.925, 15.54], [-2.388, 3.805, 17.043], [-4.648, 6.127, 16.65], [-7.263, 8.151, 16.757], [2.244, 4.544, 17.072], [-0.361, 6.651, 16.641], [-2.706, 9.007, 16.746], [-9.272, 5.32, 16.794], [0.192, 1.63, 16.967], [-2.106, 1.37, 18.643], [-4.587, 3.513, 18.654], [-6.978, 5.696, 18.494], [-9.521, 7.754, 18.609], [-0.061, 4.246, 18.678], [-2.52, 6.414, 18.541], [-5.002, 8.5, 18.497], [-7.5, 10.57, 18.663], [-2.31, 3.866, 20.417], [-4.762, 6.015, 20.26], [-7.253, 8.14, 20.296], [2.222, 4.583, 20.426], [-0.32, 6.695, 20.336], [-2.789, 8.857, 20.31], [-9.256, 5.31, 20.3], [0.218, 1.752, 20.377], [-2.042, 1.404, 22.122], [-4.564, 3.52, 22.131], [-7.017, 5.651, 22.03], [-9.524, 7.779, 22.068], [-0.041, 4.233, 22.155], [-2.558, 6.351, 22.11], [-5.026, 8.474, 22.058], [-7.516, 10.618, 22.079], [-2.298, 3.867, 23.902], [-4.822, 5.98, 23.795], [-7.265, 8.14, 23.8], [2.263, 4.609, 23.865], [-0.3, 6.696, 23.825], [-2.822, 8.816, 23.844], [-9.265, 5.309, 23.782], [0.26, 1.776, 23.839]]}, "structure_relaxed_in_r2scan": {"lattice_angstrom": [[4.01, 5.671, 0.0], [-12.029, 5.671, 0.0], [-7.333, 0.226, 43.911]], "species": ["Ir", "Ir", "Ir", "Ir", "Ir", "Ir", "Ir", "Ir", "Y", "Y", "Y", "Y", "Y", "Y", "Y", "Y", "As", "As", "As", "Ga", "Ga", "As", "Ga", "As", "Ga", "Ga", "Ga", "Ga", "As", "As", "As", "Ga", "As", "As", "As", "As", "As", "Ga", "Ga", "Ga", "Ga", "Ga", "Ga", "Ga", "Ga", "As", "As", "As", "As", "Ga", "As", "Ga", "As", "Ga", "As", "Ga", "As", "Ga", "As", "Ga", "As", "Ga", "As", "Ga", "As", "Ga", "As", "Ga", "As", "Ga", "As", "Ga", "As", "Ga", "As", "Ga", "As", "Ga", "As", "Ga", "As", "Ga", "As", "Ga", "As", "Ga", "As", "Ga", "As", "Ga", "As", "Ga", "As", "Ga", "As", "Ga", "As", "Ga", "As", "Ga", "As", "Ga", "As", "Ga", "As", "As", "As", "As", "As", "Ga", "Ga", "Ga", "Ga", "Ga", "Ga", "Ga", "As", "Y", "As", "As", "Ga", "As", "As", "As", "As", "Y", "Y", "Y", "Y", "Y", "Y", "Y", "Y", "Ir", "Ir", "Ir", "Ir", "Ir", "Ir", "Ir", "Ir", "Y", "Y", "Y", "Y", "Y", "Y", "Y", "Y", "Ir", "Ir", "Ir", "Ir", "Ir", "Ir", "Ir", "Ir", "Y", "Y", "Y", "Y", "Y", "Y", "Y", "Y", "Ir", "Ir", "Ir", "Ir", "Ir", "Ir", "Ir", "Ir", "Y", "Y", "Y", "Y", "Y", "Y", "Y", "Y"], "cartesian_positions_angstrom": [[-4.136, 4.684, -18.309], [-2.133, 7.57, -18.267], [-6.694, 6.814, -18.232], [0.246, 5.449, -18.272], [-9.33, 8.958, -18.214], [-1.733, 2.624, -18.229], [-11.296, 6.152, -18.214], [-4.673, 9.699, -18.163], [-9.043, 6.504, -16.622], [2.437, 5.675, -16.597], [-4.296, 7.269, -16.546], [-6.199, 4.518, -16.495], [-3.944, 2.214, -16.514], [-1.942, 5.063, -16.575], [-7.101, 9.218, -16.469], [0.424, 2.84, -16.419], [-4.625, 9.717, -15.345], [-1.968, 7.147, -14.293], [-1.948, 1.624, -14.227], [0.12, 5.424, -14.254], [-7.939, 11.193, -14.16], [-6.162, 7.074, -14.15], [-4.068, 5.385, -14.183], [-10.118, 7.26, -14.0], [-8.161, 5.782, -13.656], [-1.989, 8.425, -12.128], [-1.968, 2.856, -12.08], [-6.084, 8.434, -12.051], [0.005, 4.329, -12.021], [-4.017, 4.226, -12.031], [-8.001, 9.967, -12.0], [-10.022, 8.604, -11.967], [-8.053, 4.144, -11.902], [-1.992, 1.436, -10.053], [-2.021, 7.078, -10.056], [-6.042, 7.048, -10.023], [-10.012, 7.103, -10.014], [0.003, 5.699, -10.016], [-4.026, 5.652, -10.028], [-8.003, 11.357, -10.007], [-8.041, 5.634, -9.949], [-2.006, 8.492, -8.038], [-1.995, 2.834, -8.034], [-6.034, 8.488, -8.027], [-10.02, 8.511, -8.014], [0.006, 4.266, -8.02], [-8.017, 9.932, -8.01], [-4.009, 4.246, -8.02], [-8.029, 4.221, -7.975], [-8.019, 5.671, -6.015], [-6.015, 7.088, -6.015], [-4.01, 5.671, -6.015], [-2.005, 7.088, -6.015], [0.0, 0.0, -6.015], [-10.024, 7.088, -6.015], [0.0, 5.671, -6.015], [-2.005, 1.418, -6.015], [-6.015, 8.506, -4.01], [-8.019, 4.253, -4.01], [-6.015, 2.835, -4.01], [-4.01, 4.253, -4.01], [2.005, 2.835, -4.01], [-8.019, 9.924, -4.01], [-2.005, 2.835, -4.01], [0.0, 4.253, -4.01], [-8.019, 5.671, -2.005], [-6.015, 7.088, -2.005], [-4.01, 5.671, -2.005], [-2.005, 7.088, -2.005], [-12.029, 5.671, -2.005], [-10.024, 7.088, -2.005], [0.0, 5.671, -2.005], [-2.005, 1.418, -2.005], [-6.015, 8.506, 0.0], [-8.019, 4.253, 0.0], [-6.015, 2.835, 0.0], [-4.01, 4.253, 0.0], [2.005, 2.835, 0.0], [-8.019, 9.924, 0.0], [-2.005, 2.835, 0.0], [0.0, 4.253, 0.0], [-8.019, 5.671, 2.005], [-6.015, 7.088, 2.005], [-4.01, 5.671, 2.005], [-2.005, 7.088, 2.005], [0.0, 0.0, 2.005], [-10.024, 7.088, 2.005], [0.0, 5.671, 2.005], [-2.005, 1.418, 2.005], [-6.015, 8.506, 4.01], [-8.019, 4.253, 4.01], [-6.015, 2.835, 4.01], [-4.01, 4.253, 4.01], [-10.024, 8.506, 4.01], [-8.019, 9.924, 4.01], [-2.005, 2.835, 4.01], [0.0, 4.253, 4.01], [-8.019, 5.671, 6.015], [-6.015, 7.088, 6.015], [-4.01, 5.671, 6.015], [-2.005, 7.088, 6.015], [0.0, 0.0, 6.015], [-10.024, 7.088, 6.015], [0.0, 5.671, 6.015], [-2.005, 1.418, 6.015], [-4.067, 4.26, 7.972], [-7.923, 9.945, 7.989], [-0.014, 4.24, 7.992], [-8.034, 4.311, 8.086], [-9.919, 8.454, 7.912], [-2.077, 2.833, 8.052], [-2.084, 8.518, 8.048], [-5.93, 8.43, 8.174], [-11.872, 6.08, 9.741], [-0.271, 5.923, 9.813], [-4.081, 5.71, 9.924], [-2.064, 1.576, 10.141], [2.079, 4.248, 10.347], [-9.772, 7.143, 10.079], [-2.207, 7.302, 10.205], [-7.893, 5.377, 10.405], [-6.064, 7.163, 10.338], [-4.067, 4.103, 11.768], [-7.822, 10.606, 11.943], [-0.121, 4.502, 11.884], [-2.69, 9.277, 12.947], [0.039, 1.88, 13.299], [0.017, 7.26, 12.948], [-4.73, 6.435, 13.131], [-7.41, 8.183, 13.293], [-9.377, 5.375, 13.323], [-2.095, 4.502, 13.83], [1.993, 4.683, 13.848], [-2.495, 7.099, 14.657], [-5.059, 8.694, 14.894], [-6.975, 5.784, 14.89], [-9.602, 7.719, 15.031], [-2.06, 1.566, 15.063], [-4.585, 3.718, 14.955], [-7.547, 10.648, 15.126], [-0.024, 3.931, 15.531], [-2.406, 3.79, 17.024], [-4.648, 6.144, 16.669], [-7.262, 8.148, 16.784], [2.24, 4.556, 17.064], [-0.374, 6.632, 16.655], [-2.686, 9.008, 16.768], [-9.266, 5.31, 16.815], [0.197, 1.644, 16.958], [-2.095, 1.372, 18.656], [-4.582, 3.532, 18.66], [-6.98, 5.683, 18.525], [-9.517, 7.744, 18.623], [-0.068, 4.234, 18.668], [-2.529, 6.401, 18.574], [-4.996, 8.516, 18.525], [-7.503, 10.58, 18.665], [-2.312, 3.868, 20.428], [-4.77, 6.021, 20.293], [-7.254, 8.138, 20.313], [2.218, 4.58, 20.431], [-0.311, 6.691, 20.347], [-2.776, 8.851, 20.338], [-9.256, 5.306, 20.324], [0.214, 1.756, 20.389], [-2.042, 1.405, 22.155], [-4.559, 3.522, 22.166], [-7.018, 5.644, 22.084], [-9.526, 7.78, 22.096], [-0.042, 4.234, 22.154], [-2.55, 6.35, 22.137], [-5.02, 8.474, 22.087], [-7.522, 10.619, 22.105], [-2.284, 3.864, 23.926], [-4.81, 5.987, 23.833], [-7.267, 8.141, 23.809], [2.25, 4.609, 23.887], [-0.297, 6.694, 23.853], [-2.818, 8.822, 23.869], [-9.274, 5.312, 23.799], [0.258, 1.787, 23.869]]}}], "notes_on_the_results": {"notes": ["in cells 1, 2 and 4 the two interfaces together are rich in the semiconductor's anions, as the search could choose among a face's endings and add atoms; a real contact with fewer to draw on could have another barrier", "at electron barriers under 0.23 eV the Fermi level is inside r²SCAN's own conduction band, whose electrons may hold the barrier up", "in all of its cells the two crystals have mixed, so the interface isn't abrupt: the barrier there is that of the mixed layer found, and not of the contact's own crystal and face, and the interface energy includes the heat of that reaction, as far as this thin cell and short search let it go", "the search could add or remove atoms at the chemical potentials given, as if from a reservoir, and the interface energy includes what that gained; had the two crystals been their only source, with pure elements left over, the same cells would give 0.74 J/m², or less if those elements reacted in turn", "the calculated gap is 0.2 to 0.4 eV narrower than the measured one"]}, "run_times": ["structure search with the learned potential PET-MAD, 4 runs (85 to 181 atoms): 438 to 907 s each on 16 vCPUs (AMD EPYC, Intel Xeon).", "r²SCAN relaxation in our DFT code, 3 runs (85 to 138 atoms): 117 to 411 s each on 16 vCPUs (AMD EPYC, Intel Xeon).", "r²SCAN single point in our DFT code (85 atoms): 545 s on 16 vCPUs (Intel Xeon).", "r²SCAN single point in our DFT code, 2 runs (138 to 181 atoms): 130 to 222 s each on 60 vCPUs (AMD EPYC, Intel Xeon).", "r²SCAN single point in our DFT code (124 atoms): 253 s on 16 vCPUs (AMD EPYC).", "r²SCAN relaxation in our DFT code (181 atoms): 293 s on 60 vCPUs (AMD EPYC)."]}